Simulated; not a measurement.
{"formula": "C12H17NO4S", "space_group": "P2_1", "property": "orbital make-up of the electronic states", "method": {"name": "r²SCAN+rVV10, with Löwdin's projections of the states", "program": "our DFT code", "known_error": "In our tests on 61 crystals, our DFT code and VASP agreed within 0.05 eV on a centre and 1 point on a share nine times in ten, but another choice of orbitals often changes a share by 10 to 60% of itself, and typically moves a centre by 0.1 eV, or by 0.3 for an early metal's d and 0.7 for a metal's p."}, "notes": ["Our DFT code projects the states on free atoms' orbitals, made orthogonal by Löwdin's method, and our own script averages over energy, so counts and shares are approximate.", "A shell's centre is the mean energy of the middle 80% of its filled states, over all its element's atoms, and its marks are the means around their 10% and 90% points. Its count includes its share of the bonds, so a formally empty shell has one too.", "Energies are from the valence-band top, and states are counted down to −12 eV. A shell may have gaps between its marks, so its centre is a mean and needn't be a level. Weight in a distant band can pull a mark far out, and the centre too.", "The shares of the highest filled and the lowest empty state are means over any states that are degenerate with them. Those within 0.3 eV can differ, since a flatter band nearby can outweigh that state.", "The rest of the states lies in shells that aren't named, such as most elements' outer s, or in no orbital, as between the atoms.", "The remaining notes are on the crystal's structure and ground state.", "In a crystal of molecules, the gap in r²SCAN+rVV10 was typically 35 to 45% narrower than by G₀W₀ in our tests."], "caution": "Some of these results are doubtful; see the notes after them.", "structure": {"cell": {"a": 7.552, "b": 7.022, "c": 11.059, "beta": 99.63}, "sites": [["C", "2a", -0.0072, 0, 0.3151], ["C", "2a", 0.0677, 0.3611, 0.1415], ["C", "2a", 0.1291, 0.3788, 0.3813], ["C", "2a", 0.1728, 0.2923, 0.2623], ["C", "2a", 0.1737, 0.0725, 0.2903], ["C", "2a", 0.233, 0.9418, 0.1941], ["C", "2a", 0.2352, 0.248, 0.481], ["C", "2a", 0.3171, 0.0904, 0.4076], ["C", "2a", 0.3732, 0.3323, 0.2611], ["C", "2a", 0.4294, 0.0715, 0.7733], ["C", "2a", 0.4256, 0.9119, 0.8678], ["C", "2a", 0.4673, 0.1888, 0.3585], ["H", "2a", -0.0152, 0.3729, 0.382], ["H", "2a", 0.0393, 0.7649, 0.8994], ["H", "2a", 0.0055, 0.8489, 0.3387], ["H", "2a", 0.0148, 0.5051, 0.1458], ["H", "2a", 0.0579, 0.5736, 0.6113], ["H", "2a", 0.1089, 0.511, 0.7673], ["H", "2a", 0.1413, 0.952, 0.1068], ["H", "2a", 0.1465, 0.1799, 0.5363], ["H", "2a", 0.1729, 0.5267, 0.3923], ["H", "2a", 0.2313, 0.7945, 0.2253], ["H", "2a", 0.3012, 0.0832, 0.7116], ["H", "2a", 0.3369, 0.3261, 0.5433], ["H", "2a", 0.3132, 0.8152, 0.8416], ["H", "2a", 0.3559, 0.961, 0.4596], ["H", "2a", 0.3675, 0.9731, 0.1762], ["H", "2a", 0.4232, 0.9646, 0.96], ["H", "2a", 0.4648, 0.209, 0.8163], ["O", "2a", 0.189, 0.2326, 0.9417], ["O", "2a", 0.2488, 0.5679, 0.998], ["O", "2a", 0.3721, 0.678, 0.6093], ["O", "2a", 0.4313, 0.5202, 0.2951], ["N", "2a", 0.4093, 0.3038, 0.1379], ["S", "2a", 0.226, 0.374, 0.037]], "relaxed_in": "r²SCAN+rVV10", "starting_structure": "a measured one from the Crystallography Open Database"}, "values": {"filled_shells": {"C 2p": {"electrons_per_atom": 2.8, "centre_eV": -4.81, "lower_mark_eV": -8.8, "upper_mark_eV": -2.1}, "H 1s": {"electrons_per_atom": 0.7, "centre_eV": -5.25, "lower_mark_eV": -10.4, "upper_mark_eV": -2.3}, "O 2p": {"electrons_per_atom": 4.6, "centre_eV": -3.82, "lower_mark_eV": -7.4, "upper_mark_eV": -1.0}, "N 2p": {"electrons_per_atom": 3.6, "centre_eV": -4.58, "lower_mark_eV": -10.4, "upper_mark_eV": -0.9}, "S 3p": {"electrons_per_atom": 1.6, "centre_eV": -7.02, "lower_mark_eV": -10.1, "upper_mark_eV": -4.3}}, "shares_within_0.3_eV_of_the_valence_band_top_percent": {"O 2p": 58, "C 2p": 29, "H 1s": 4, "N 2p": 4, "the rest": 5}, "shares_within_0.3_eV_of_the_conduction_band_bottom_percent": {"C 2p": 56, "O 2p": 30, "H 1s": 3, "N 2p": 2, "S 3p": 1, "the rest": 9}, "shares_of_the_highest_filled_state_percent": {"O 2p": 56, "C 2p": 29, "N 2p": 6, "H 1s": 3, "the rest": 5}, "shares_of_the_lowest_empty_state_percent": {"C 2p": 54, "O 2p": 28, "H 1s": 5, "N 2p": 2, "S 3p": 1, "the rest": 10}}, "ground_state": {"method": "r²SCAN+rVV10", "program": "our DFT code", "energy_above_hull_meV_per_atom": 212, "magnetic_order": "none"}, "notes_on_the_results": {"notes": ["What a shell has below the lowest energy that is counted, as in the 2s bands of N, O and F, is left out, so its count can be short. That limit may run through a band here, so the marks and centres of H 1s, N 2p and S 3p may depend on it.", "The remaining notes are on the crystal's structure and ground state.", "Its volume ends 6% smaller than in the measured structure from which it began. The calculation leaves out thermal and zero-point expansion."]}, "run_times": {"this_property": ["Our DFT code, r²SCAN+rVV10 single point with density of states (70 atoms, 48 k-points, 320-point k-mesh for the density of states): 1.8 min on 16 vCPUs (AMD EPYC)."]}}